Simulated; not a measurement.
{"material": "Re₃B on Ge(001)", "family": "metallic compounds on silicon and germanium", "design": {"semiconductor": "Ge", "face": "(001)", "contact": "Re3B"}, "name": "Re₃B on Ge(001)", "semiconductor": "Ge", "semiconductor_face": "(001)", "contact": "Re3B", "contact_structure": "relaxed from COD 1511311", "contact_space_group": "Cmcm", "spin": "none, so any magnetic order is left out", "terminating_element": null, "segregated_element": null, "method": "Periodic cells of alternating semiconductor and contact, each with two interfaces and its own orientation of the contact, which takes the strain. The learned potential PET-MAD chose each cell's endings and arrangement. Our DFT code then relaxed all but the semiconductor's middle in r²SCAN (PAW, 480 eV). A barrier joins r²SCAN's Fermi level to the bulk's HSE06 band edges through the electrostatic potential in that middle, with spin–orbit coupling in the valence edge. It and the interface energy are means of the cell's two interfaces. The interface energy is against the bulk semiconductor and the strained contact, whose strain energy is the learned potential's, at the chemical potentials given, which are in the middle of any range that is left free, and against the pure element for any added atoms. That with no reservoir has each cell at the potentials that favour it least, of those that the two crystals allow. A relaxation has settled once its forces are under 0.12 eV/Å and the next step promises under 0.03 eV, or once they are under 0.35 eV/Å and two steps have gained under 0.03 eV.", "check_against_measurements": {"summary": "This method failed its comparison with measurements on such contacts. Against published barriers of 12 compound contacts on Si and Ge, half of them sputtered nitrides and most with one reading, it was 0.30 eV off (root mean square). The difference between two contacts was 0.36 eV off, which is worse than the 0.26 eV of predicting none, and had the right sign in only 7 of 18 pairs that differ by 0.2 eV or more. Three of the nitrides, including the worst miss, had an amorphous layer at the interface, which the calculation lacks, but it fails without them too. SiGe and interface energies are unchecked. So these values are this method's, and aren't known to be a real contact's.", "properties": {}}, "known_limit": "In the comparison with measurements, six of the seven contacts on Ge whose electron barriers were calculated under 0.35 eV measure 0.49 to 0.60 eV. So a low calculated electron barrier on Ge, or a high one for holes, is probably not a real contact's.", "notes": ["every interface is clean and at 0 K; the search lets the outer 3 to 4 Å of each crystal mix, which for a reactive metal can take up most or all of the contact, as that may be only 11 Å thick", "the search is short and can miss the lowest arrangement, and the barriers have no image lowering or band bending", "the k-mesh is shifted to leave out the zone's centre, so states at a band's very edge aren't sampled; a negative barrier means that the Fermi level lies in the band, and its size is rough", "VASP supplied the band edges' small steps from the k-mesh to the true extrema, and the spin–orbit shift"], "caution": "Some of these results are doubtful; see the notes after them.", "electron_barrier_eV": 0.58, "hole_barrier_eV": 0.07, "hse06_band_gap_eV": 0.65, "interface_energy_J_per_m2": 1.77, "interface_energy_with_no_reservoir_J_per_m2": 1.82, "values_are": "means over the cells", "cells_without_a_result": 0, "barrier_standard_error_eV": 0.07, "barrier_standard_error_is": "from the 0.14 eV by which such a contact's cells usually scatter", "chemical_potentials_against_the_elements_eV": {"Ge": 0.0, "Re": -0.15, "B": -0.45}, "cells": [{"contact_face": "(021)", "contact_strains_percent": [-1.6, -2.1], "area_angstrom2": 96.6, "formula": "B32Ge100Re96", "electron_barrier_eV": 0.58, "hole_barrier_eV": 0.07, "interface_energy_J_per_m2": 1.68, "rough_electron_barriers_at_the_semiconductors_upper_and_lower_faces_from_the_field_in_its_middle_eV": [0.51, 0.66], "depth_of_the_deepest_atom_whose_bonding_differs_from_the_bulks_angstrom": 4.2, "k_mesh": [6, 2, 1], "largest_force_eV_per_angstrom": 0.063, "relaxation_settled": true, "thickest_mixed_layer_angstrom": 0.0, "contact_atoms": 128, "contact_atoms_over_3.6_angstrom_from_the_semiconductors": 90, "structure_from_the_learned_potential": {"lattice_angstrom": [[4.013, 4.013, 0.0], [-12.04, 12.04, 0.0], [-5.985, 5.391, 39.536]], "species": ["Re", "Re", "Re", "Re", "Re", "Re", "Re", "Re", "B", "B", "B", "B", "Re", "Re", "Re", "Re", "Re", "Re", "Re", "Re", "B", "B", "B", "Re", "B", "Re", "Re", "Re", "Re", "Re", "Re", "Re", "Ge", "Ge", "Ge", "Ge", "Ge", "Ge", "Ge", "Ge", "Ge", "Ge", "Ge", "Ge", "Ge", "Ge", "Ge", "Ge", "Ge", "Ge", "Ge", "Ge", "Ge", "Ge", "Ge", "Ge", "Ge", "Ge", "Ge", "Ge", "Ge", "Ge", "Ge", "Ge", "Ge", "Ge", "Ge", "Ge", "Ge", "Ge", "Ge", "Ge", "Ge", "Ge", "Ge", "Ge", "Ge", "Ge", "Ge", "Ge", "Ge", "Ge", "Ge", "Ge", "Ge", "Ge", "Ge", "Ge", "Ge", "Ge", "Ge", "Ge", "Ge", "Ge", "Ge", "Ge", "Ge", "Ge", "Ge", "Ge", "Ge", "Ge", "Ge", "Ge", "Ge", "Ge", "Ge", "Ge", "Ge", "Ge", "Ge", "Ge", "Ge", "Ge", "Ge", "Ge", "Ge", "Ge", "Ge", "Ge", "Ge", "Ge", "Ge", "Ge", "Ge", "Ge", "Ge", "Ge", "Ge", "Ge", "Ge", "Ge", "Re", "Re", "Re", "Re", "Re", "B", "Re", "B", "Re", "B", "B", "Re", "Re", "Re", "Re", "Re", "Re", "Re", "Re", "Re", "B", "B", "B", "B", "Re", "Re", "Re", "Re", "Re", "Re", "Re", "Re", "Re", "Re", "Re", "Re", "Re", "Re", "Re", "Re", "B", "B", "B", "B", "Re", "Re", "Re", "Re", "Re", "Re", "Re", "Re", "B", "B", "B", "B", "Re", "Re", "Re", "Re", "Re", "Re", "Re", "Re", "Re", "Re", "Re", "Re", "Re", "Re", "Re", "Re", "B", "B", "B", "B", "Re", "Re", "Re", "Re", "Re", "Re", "Re", "Re", "B", "B", "B", "B", "Re", "Re", "Re", "Re", "Re", "Re", "Re", "Re"], "cartesian_positions_angstrom": [[2.279, 4.015, -13.397], [0.281, 2.011, -13.386], [-4.789, 9.032, -13.412], [-6.75, 7.068, -13.42], [-0.915, 7.208, -13.396], [-7.913, 12.197, -13.324], [-9.921, 10.207, -13.304], [-2.904, 5.199, -13.401], [0.487, -0.192, -13.13], [-4.536, 6.823, -13.219], [-2.572, 8.86, -13.156], [2.489, 1.788, -13.142], [-0.346, 4.651, -12.747], [-2.351, 2.641, -12.755], [-5.348, 11.665, -12.606], [-7.382, 9.649, -12.648], [-8.05, 14.333, -11.578], [-5.034, 5.337, -11.643], [-3.062, 7.325, -11.606], [-10.031, 12.329, -11.505], [1.145, 5.192, -11.242], [-0.884, 3.156, -11.205], [-7.928, 8.171, -11.063], [1.26, 3.06, -11.065], [-5.853, 10.183, -11.148], [-5.776, 8.034, -11.016], [-3.657, 9.98, -11.178], [-0.73, 1.002, -11.063], [-0.443, 6.763, -10.859], [-7.484, 11.752, -10.798], [-9.469, 9.754, -10.728], [-2.464, 4.706, -10.864], [-2.219, 2.398, -9.341], [-0.194, 4.492, -9.406], [-7.167, 9.5, -9.387], [3.155, 3.019, -9.318], [-4.137, 8.467, -9.177], [-6.0, 12.191, -8.694], [0.978, 1.381, -9.223], [-6.218, 6.398, -9.026], [-2.355, 6.624, -9.159], [-4.392, 4.65, -9.099], [-9.636, 11.439, -8.844], [-7.918, 12.023, -7.137], [-3.877, 11.962, -7.325], [-7.874, 15.903, -7.226], [-3.16, 7.997, -6.948], [-0.775, 4.021, -7.025], [-3.368, 4.032, -6.91], [-7.999, 9.95, -5.747], [-8.025, 13.997, -5.67], [-4.003, 6.054, -5.666], [-3.993, 10.034, -5.704], [-0.044, 1.957, -5.772], [-0.015, 5.998, -5.689], [-2.007, 10.033, -4.257], [-6.02, 10.033, -4.257], [2.007, 6.02, -4.257], [-2.007, 6.02, -4.257], [-6.02, 14.047, -4.257], [2.007, 2.007, -4.257], [-6.02, 8.027, -2.838], [-6.02, 12.04, -2.838], [-2.007, 4.013, -2.838], [-2.007, 8.027, -2.838], [-10.033, 12.04, -2.838], [2.007, 4.013, -2.838], [0.0, 8.027, -1.419], [-4.013, 8.027, -1.419], [4.013, 4.013, -1.419], [0.0, 4.013, -1.419], [-4.013, 12.04, -1.419], [-8.027, 12.04, -1.419], [-4.013, 6.02, 0.0], [-4.013, 10.033, 0.0], [0.0, 2.007, 0.0], [0.0, 6.02, 0.0], [-8.027, 10.033, 0.0], [-8.027, 14.047, 0.0], [2.007, 6.02, 1.419], [-2.007, 6.02, 1.419], [-6.02, 14.047, 1.419], [2.007, 2.007, 1.419], [-2.007, 10.033, 1.419], [-6.02, 10.033, 1.419], [-2.007, 4.013, 2.838], [-2.007, 8.027, 2.838], [-10.033, 12.04, 2.838], [2.007, 4.013, 2.838], [-6.02, 8.027, 2.838], [-6.02, 12.04, 2.838], [4.013, 4.013, 4.257], [0.0, 4.013, 4.257], [-4.013, 12.04, 4.257], [-8.027, 12.04, 4.257], [0.0, 8.027, 4.257], [-4.013, 8.027, 4.257], [-0.021, 2.01, 5.73], [0.06, 6.027, 5.673], [-8.027, 10.022, 5.7], [-8.088, 14.036, 5.654], [-4.008, 6.037, 5.721], [-4.01, 10.028, 5.636], [-6.098, 13.997, 7.046], [-5.956, 10.025, 7.088], [-1.919, 6.118, 7.086], [-2.075, 10.04, 7.115], [-10.044, 14.01, 7.158], [1.99, 6.045, 7.218], [-6.058, 8.033, 8.523], [-6.054, 12.018, 8.521], [-10.065, 11.92, 8.54], [-2.068, 4.176, 8.56], [2.08, 3.96, 8.624], [-1.976, 8.079, 8.624], [-8.074, 8.747, 9.784], [-4.038, 7.362, 9.781], [-8.05, 11.316, 9.839], [-0.049, 3.963, 9.924], [-3.993, 4.859, 9.982], [-7.962, 15.446, 10.103], [0.756, 5.085, 11.947], [-1.011, 2.722, 12.011], [-4.11, 11.766, 12.045], [0.661, 0.95, 12.036], [-6.032, 9.769, 12.082], [-4.228, 8.091, 12.122], [-2.379, 10.011, 12.137], [2.479, 3.213, 12.204], [-6.284, 13.957, 12.312], [-8.184, 11.898, 12.285], [-3.236, 4.817, 12.399], [-7.977, 9.673, 13.807], [-5.967, 11.686, 13.829], [-0.964, 4.607, 13.815], [1.091, 6.673, 13.849], [-9.691, 13.376, 13.917], [-2.486, 6.219, 14.007], [-4.657, 6.356, 13.989], [-0.531, 8.207, 14.043], [-7.723, 15.414, 14.044], [-7.561, 13.277, 14.183], [-9.576, 11.243, 14.164], [-2.73, 8.417, 14.178], [-0.356, 2.057, 14.56], [-3.352, 11.103, 14.593], [-5.404, 9.092, 14.614], [1.634, 4.051, 14.61], [-1.071, 6.776, 15.587], [-3.082, 4.782, 15.66], [-8.085, 11.786, 15.681], [-6.078, 13.787, 15.706], [-3.859, 9.581, 16.141], [3.134, 4.576, 16.148], [1.106, 2.582, 16.174], [-5.906, 7.594, 16.198], [-7.529, 9.231, 16.363], [-0.534, 4.212, 16.342], [-5.518, 11.221, 16.364], [1.497, 6.233, 16.353], [-10.704, 12.416, 16.345], [-8.72, 14.394, 16.358], [-1.648, 9.406, 16.402], [-3.7, 7.361, 16.405], [1.792, 3.916, 17.908], [-0.215, 1.899, 17.912], [-3.219, 10.921, 17.933], [-5.211, 8.926, 17.93], [-2.094, 5.791, 18.026], [-0.086, 7.796, 18.024], [-7.123, 12.823, 18.057], [-9.128, 10.823, 18.056], [0.114, 5.586, 18.028], [-1.889, 3.58, 18.048], [-4.909, 12.621, 18.033], [-6.914, 10.614, 18.036], [-7.704, 15.414, 18.781], [-9.712, 13.409, 18.785], [-4.684, 6.375, 18.818], [-2.67, 8.376, 18.81], [-0.398, 4.099, 19.634], [1.603, 6.104, 19.638], [-5.418, 11.124, 19.628], [-7.42, 9.113, 19.619], [-8.192, 13.895, 20.333], [-10.2, 11.89, 20.335], [-1.166, 8.877, 20.366], [-3.173, 6.872, 20.364], [-5.988, 13.701, 20.476], [-7.996, 11.692, 20.48], [-2.975, 4.668, 20.47], [-0.969, 6.674, 20.473], [2.155, 3.55, 20.478], [0.147, 1.542, 20.479], [-2.862, 10.573, 20.506], [-4.866, 8.568, 20.506], [-7.543, 15.252, 22.021], [-9.547, 13.247, 22.023], [-4.522, 6.216, 22.047], [-2.516, 8.222, 22.048], [0.603, 5.101, 22.064], [-1.402, 3.096, 22.064], [-4.42, 12.137, 22.036], [-6.429, 10.128, 22.036], [2.808, 4.901, 22.157], [0.803, 2.895, 22.153], [-6.227, 7.921, 22.186], [-4.222, 9.929, 22.19], [-9.006, 10.698, 22.901], [-6.992, 12.7, 22.89], [-1.969, 5.671, 22.896], [0.035, 7.674, 22.893], [2.294, 3.409, 23.715], [0.296, 1.398, 23.708], [-2.688, 10.403, 23.72], [-4.694, 8.396, 23.722], [-5.485, 13.196, 24.483], [-7.49, 11.191, 24.474], [-2.505, 4.19, 24.51], [-0.489, 6.2, 24.525], [-7.279, 8.975, 24.437], [-5.277, 10.984, 24.437], [-0.295, 3.99, 24.509], [1.714, 5.999, 24.51], [-7.202, 14.896, 24.588], [-9.192, 12.907, 24.597], [-4.163, 5.853, 24.628], [-2.151, 7.862, 24.633]]}, "structure_relaxed_in_r2scan": {"lattice_angstrom": [[4.013, 4.013, 0.0], [-12.04, 12.04, 0.0], [-5.878, 5.34, 39.514]], "species": ["Re", "Re", "Re", "Re", "Re", "Re", "Re", "Re", "B", "B", "B", "B", "Re", "Re", "Re", "Re", "Re", "Re", "Re", "Re", "B", "B", "B", "Re", "B", "Re", "Re", "Re", "Re", "Re", "Re", "Re", "Ge", "Ge", "Ge", "Ge", "Ge", "Ge", "Ge", "Ge", "Ge", "Ge", "Ge", "Ge", "Ge", "Ge", "Ge", "Ge", "Ge", "Ge", "Ge", "Ge", "Ge", "Ge", "Ge", "Ge", "Ge", "Ge", "Ge", "Ge", "Ge", "Ge", "Ge", "Ge", "Ge", "Ge", "Ge", "Ge", "Ge", "Ge", "Ge", "Ge", "Ge", "Ge", "Ge", "Ge", "Ge", "Ge", "Ge", "Ge", "Ge", "Ge", "Ge", "Ge", "Ge", "Ge", "Ge", "Ge", "Ge", "Ge", "Ge", "Ge", "Ge", "Ge", "Ge", "Ge", "Ge", "Ge", "Ge", "Ge", "Ge", "Ge", "Ge", "Ge", "Ge", "Ge", "Ge", "Ge", "Ge", "Ge", "Ge", "Ge", "Ge", "Ge", "Ge", "Ge", "Ge", "Ge", "Ge", "Ge", "Ge", "Ge", "Ge", "Ge", "Ge", "Ge", "Ge", "Ge", "Ge", "Ge", "Ge", "Ge", "Re", "Re", "Re", "Re", "Re", "B", "Re", "B", "Re", "B", "B", "Re", "Re", "Re", "Re", "Re", "Re", "Re", "Re", "Re", "B", "B", "B", "B", "Re", "Re", "Re", "Re", "Re", "Re", "Re", "Re", "Re", "Re", "Re", "Re", "Re", "Re", "Re", "Re", "B", "B", "B", "B", "Re", "Re", "Re", "Re", "Re", "Re", "Re", "Re", "B", "B", "B", "B", "Re", "Re", "Re", "Re", "Re", "Re", "Re", "Re", "Re", "Re", "Re", "Re", "Re", "Re", "Re", "Re", "B", "B", "B", "B", "Re", "Re", "Re", "Re", "Re", "Re", "Re", "Re", "B", "B", "B", "B", "Re", "Re", "Re", "Re", "Re", "Re", "Re", "Re"], "cartesian_positions_angstrom": [[2.228, 4.035, -13.403], [0.23, 2.029, -13.396], [-4.839, 9.065, -13.396], [-6.812, 7.076, -13.412], [-0.948, 7.213, -13.374], [-7.967, 12.218, -13.3], [-9.974, 10.222, -13.297], [-2.951, 5.202, -13.383], [0.458, -0.192, -13.109], [-4.571, 6.829, -13.163], [-2.595, 8.855, -13.124], [2.448, 1.79, -13.134], [-0.379, 4.641, -12.701], [-2.378, 2.63, -12.702], [-5.4, 11.662, -12.621], [-7.419, 9.662, -12.618], [-8.094, 14.338, -11.56], [-5.045, 5.308, -11.588], [-3.064, 7.315, -11.545], [-10.057, 12.32, -11.482], [1.143, 5.161, -11.193], [-0.898, 3.129, -11.16], [-7.964, 8.125, -11.066], [1.267, 3.019, -11.099], [-5.85, 10.179, -11.117], [-5.758, 7.978, -11.069], [-3.66, 9.941, -11.152], [-0.738, 0.977, -11.058], [-0.466, 6.727, -10.87], [-7.524, 11.75, -10.806], [-9.488, 9.735, -10.752], [-2.482, 4.701, -10.881], [-2.229, 2.336, -9.304], [-0.219, 4.432, -9.434], [-7.172, 9.466, -9.457], [3.149, 3.015, -9.289], [-4.158, 8.392, -9.197], [-6.006, 12.255, -8.647], [0.95, 1.42, -9.147], [-6.184, 6.405, -9.025], [-2.302, 6.575, -9.059], [-4.334, 4.602, -9.05], [-9.651, 11.424, -8.843], [-7.937, 12.008, -7.133], [-3.902, 11.986, -7.318], [-7.928, 15.884, -7.186], [-3.366, 8.05, -6.938], [-0.763, 4.031, -6.997], [-3.343, 4.024, -6.864], [-8.005, 9.955, -5.738], [-8.031, 13.97, -5.656], [-4.004, 6.039, -5.652], [-3.986, 10.092, -5.688], [-0.052, 1.958, -5.765], [-0.009, 5.994, -5.676], [-2.007, 10.033, -4.257], [-6.02, 10.033, -4.257], [2.007, 6.02, -4.257], [-2.007, 6.02, -4.257], [-6.02, 14.047, -4.257], [2.007, 2.007, -4.257], [-6.02, 8.027, -2.838], [-6.02, 12.04, -2.838], [-2.007, 4.013, -2.838], [-2.007, 8.027, -2.838], [-10.033, 12.04, -2.838], [2.007, 4.013, -2.838], [0.0, 8.027, -1.419], [-4.013, 8.027, -1.419], [4.013, 4.013, -1.419], [0.0, 4.013, -1.419], [-4.013, 12.04, -1.419], [-8.027, 12.04, -1.419], [-4.013, 6.02, 0.0], [-4.013, 10.033, 0.0], [0.0, 2.007, 0.0], [0.0, 6.02, 0.0], [-8.027, 10.033, 0.0], [-8.027, 14.047, 0.0], [2.007, 6.02, 1.419], [-2.007, 6.02, 1.419], [-6.02, 14.047, 1.419], [2.007, 2.007, 1.419], [-2.007, 10.033, 1.419], [-6.02, 10.033, 1.419], [-2.007, 4.013, 2.838], [-2.007, 8.027, 2.838], [-10.033, 12.04, 2.838], [2.007, 4.013, 2.838], [-6.02, 8.027, 2.838], [-6.02, 12.04, 2.838], [4.013, 4.013, 4.257], [0.0, 4.013, 4.257], [-4.013, 12.04, 4.257], [-8.027, 12.04, 4.257], [0.0, 8.027, 4.257], [-4.013, 8.027, 4.257], [-0.027, 2.011, 5.725], [0.029, 6.033, 5.654], [-8.03, 10.019, 5.688], [-8.089, 14.033, 5.642], [-4.021, 6.042, 5.714], [-4.014, 10.03, 5.63], [-6.104, 13.988, 7.021], [-5.972, 10.031, 7.066], [-1.94, 6.124, 7.067], [-2.074, 10.044, 7.106], [-10.047, 14.006, 7.141], [1.963, 6.074, 7.173], [-6.055, 8.047, 8.497], [-6.09, 12.015, 8.5], [-10.061, 11.903, 8.506], [-2.112, 4.183, 8.535], [2.019, 3.997, 8.545], [-1.966, 8.087, 8.608], [-8.099, 8.716, 9.732], [-4.031, 7.408, 9.76], [-8.073, 11.278, 9.827], [-0.067, 4.035, 9.887], [-4.015, 4.917, 9.961], [-8.038, 15.705, 10.015], [0.803, 5.06, 11.934], [-1.044, 2.801, 11.961], [-4.062, 11.812, 12.018], [0.632, 0.992, 12.038], [-6.028, 9.816, 12.025], [-4.22, 8.087, 12.114], [-2.309, 9.975, 12.017], [2.588, 3.153, 12.1], [-6.273, 13.976, 12.251], [-8.191, 11.875, 12.29], [-3.268, 4.856, 12.408], [-7.95, 9.666, 13.806], [-5.937, 11.688, 13.815], [-0.934, 4.625, 13.786], [1.101, 6.678, 13.828], [-9.668, 13.379, 13.861], [-2.46, 6.275, 13.936], [-4.693, 6.392, 13.965], [-0.556, 8.198, 13.991], [-7.707, 15.419, 14.023], [-7.52, 13.282, 14.105], [-9.56, 11.243, 14.11], [-2.768, 8.48, 14.167], [-0.314, 2.051, 14.491], [-3.333, 11.107, 14.533], [-5.376, 9.1, 14.528], [1.673, 4.05, 14.513], [-1.043, 6.774, 15.577], [-3.047, 4.771, 15.592], [-8.053, 11.785, 15.603], [-6.052, 13.794, 15.636], [-3.835, 9.577, 16.096], [3.151, 4.588, 16.097], [1.113, 2.609, 16.132], [-5.878, 7.601, 16.152], [-7.496, 9.218, 16.329], [-0.487, 4.213, 16.275], [-5.483, 11.218, 16.322], [1.531, 6.206, 16.289], [-10.671, 12.422, 16.291], [-8.703, 14.394, 16.305], [-1.601, 9.39, 16.351], [-3.652, 7.328, 16.356], [1.859, 3.869, 17.904], [-0.148, 1.857, 17.9], [-3.146, 10.876, 17.914], [-5.143, 8.88, 17.906], [-2.002, 5.722, 17.991], [0.005, 7.73, 17.984], [-7.032, 12.756, 17.99], [-9.032, 10.756, 17.985], [0.213, 5.512, 18.013], [-1.79, 3.508, 18.013], [-4.815, 12.549, 18.032], [-6.817, 10.546, 18.023], [-7.618, 15.352, 18.71], [-9.628, 13.344, 18.717], [-4.601, 6.314, 18.752], [-2.588, 8.319, 18.738], [-0.36, 4.08, 19.653], [1.646, 6.087, 19.647], [-5.382, 11.107, 19.636], [-7.379, 9.097, 19.629], [-8.189, 13.915, 20.344], [-10.199, 11.91, 20.35], [-1.155, 8.884, 20.362], [-3.162, 6.886, 20.365], [-5.967, 13.704, 20.423], [-7.975, 11.692, 20.421], [-2.948, 4.66, 20.416], [-0.938, 6.666, 20.421], [2.207, 3.52, 20.423], [0.194, 1.516, 20.419], [-2.817, 10.547, 20.438], [-4.819, 8.542, 20.432], [-7.499, 15.23, 22.045], [-9.504, 13.225, 22.045], [-4.48, 6.193, 22.049], [-2.48, 8.202, 22.051], [0.657, 5.066, 22.065], [-1.345, 3.06, 22.075], [-4.351, 12.089, 22.037], [-6.364, 10.08, 22.042], [2.88, 4.851, 22.108], [0.872, 2.845, 22.102], [-6.143, 7.86, 22.119], [-4.142, 9.865, 22.119], [-8.957, 10.668, 22.837], [-6.946, 12.671, 22.83], [-1.921, 5.642, 22.84], [0.079, 7.646, 22.842], [2.307, 3.414, 23.734], [0.309, 1.407, 23.725], [-2.686, 10.418, 23.727], [-4.694, 8.412, 23.735], [-5.49, 13.218, 24.434], [-7.498, 11.218, 24.437], [-2.495, 4.204, 24.476], [-0.488, 6.216, 24.494], [-7.286, 9.001, 24.448], [-5.283, 11.006, 24.45], [-0.28, 3.997, 24.49], [1.726, 6.003, 24.493], [-7.171, 14.899, 24.573], [-9.172, 12.898, 24.578], [-4.142, 5.85, 24.586], [-2.129, 7.854, 24.596]]}}, {"contact_face": "(001)", "contact_strains_percent": [3.2, -3.9], "area_angstrom2": 80.5, "formula": "B24Ge81Re73", "electron_barrier_eV": 0.58, "hole_barrier_eV": 0.08, "interface_energy_J_per_m2": 1.65, "depth_of_the_deepest_atom_whose_bonding_differs_from_the_bulks_angstrom": 4.0, "k_mesh": [4, 4, 1], "largest_force_eV_per_angstrom": 0.107, "relaxation_settled": true, "thickest_mixed_layer_angstrom": 0.8, "contact_atoms": 97, "contact_atoms_over_3.6_angstrom_from_the_semiconductors": 60, "structure_from_the_learned_potential": {"lattice_angstrom": [[4.013, 8.027, 0.0], [-8.027, 4.013, 0.0], [0.779, 1.385, 37.398]], "species": ["Re", "Re", "Re", "Re", "Re", "Re", "B", "Re", "B", "Re", "Re", "B", "B", "Re", "Re", "B", "Re", "B", "Re", "Re", "Re", "Re", "Re", "Re", "Ge", "Ge", "Ge", "Ge", "Ge", "Ge", "Ge", "Ge", "Ge", "Ge", "Ge", "Ge", "Ge", "Ge", "Ge", "Ge", "Ge", "Ge", "Ge", "Ge", "Ge", "Ge", "Ge", "Ge", "Ge", "Ge", "Ge", "Ge", "Ge", "Ge", "Ge", "Ge", "Ge", "Ge", "Ge", "Ge", "Ge", "Ge", "Ge", "Ge", "Ge", "Ge", "Ge", "Ge", "Ge", "Ge", "Ge", "Ge", "Ge", "Ge", "Ge", "Ge", "Ge", "Ge", "Ge", "Ge", "Ge", "Ge", "Ge", "Ge", "Ge", "Ge", "Ge", "Ge", "Ge", "Ge", "Ge", "Ge", "Ge", "Ge", "Ge", "Ge", "Ge", "Ge", "Ge", "Ge", "Ge", "Re", "Ge", "Ge", "Ge", "Ge", "Re", "Re", "Re", "Re", "Re", "Re", "B", "B", "Re", "Re", "Re", "Re", "B", "Re", "B", "Re", "B", "B", "Re", "Re", "Re", "Re", "Re", "Re", "Re", "Re", "Re", "Re", "Re", "Re", "B", "B", "B", "B", "B", "B", "Re", "Re", "Re", "Re", "Re", "Re", "Re", "Re", "Re", "Re", "Re", "Re", "Re", "Re", "Re", "Re", "Re", "Re", "B", "B", "B", "B", "B", "B", "Re", "Re", "Re", "Re", "Re", "Re", "Re", "Re", "Re", "Re", "Re", "Re"], "cartesian_positions_angstrom": [[-3.62, 10.082, -13.903], [-6.29, 4.734, -13.896], [-4.956, 7.397, -13.902], [-0.273, 6.736, -13.886], [-1.608, 4.071, -13.882], [1.05, 9.396, -13.857], [-1.48, 2.307, -12.53], [-1.295, 8.892, -12.531], [-2.09, 10.999, -12.51], [-2.617, 6.261, -12.522], [0.725, 2.931, -12.52], [-0.093, 4.976, -12.472], [1.256, 7.651, -12.458], [3.38, 8.234, -12.506], [-3.977, 3.569, -12.496], [-4.784, 5.643, -12.471], [2.065, 5.56, -12.49], [-3.447, 8.315, -12.484], [-0.21, 6.715, -11.166], [-3.569, 10.077, -11.191], [-4.966, 7.406, -11.19], [-1.633, 4.058, -11.135], [-6.317, 4.722, -11.135], [1.072, 9.386, -11.067], [-0.434, 1.898, -10.399], [-1.34, 9.039, -10.061], [-2.963, 6.137, -10.055], [2.212, 5.978, -9.988], [-3.794, 3.427, -9.841], [-0.704, 5.164, -9.119], [-5.429, 5.83, -9.112], [-2.771, 11.276, -9.064], [1.688, 8.147, -8.839], [-5.806, 8.099, -8.399], [-1.934, 7.545, -8.244], [-4.611, 3.911, -7.463], [3.73, 8.025, -7.281], [0.129, 4.079, -7.082], [0.095, 7.962, -6.976], [-3.92, 8.06, -6.894], [-0.027, 10.086, -5.755], [-4.014, 5.882, -5.741], [-4.033, 10.146, -5.664], [-0.022, 1.969, -5.769], [0.045, 5.99, -5.587], [2.007, 6.02, -4.257], [-2.007, 2.007, -4.257], [-2.007, 6.02, -4.257], [-2.007, 10.033, -4.257], [-6.02, 6.02, -4.257], [2.007, 8.027, -2.838], [-2.007, 4.013, -2.838], [-2.007, 8.027, -2.838], [-6.02, 4.013, -2.838], [-6.02, 8.027, -2.838], [-4.013, 8.027, -1.419], [0.0, 0.0, -1.419], [0.0, 4.013, -1.419], [0.0, 8.027, -1.419], [-4.013, 4.013, -1.419], [-4.013, 10.033, 0.0], [0.0, 2.007, 0.0], [0.0, 6.02, 0.0], [0.0, 10.033, 0.0], [-4.013, 6.02, 0.0], [-2.007, 6.02, 1.419], [-2.007, 10.033, 1.419], [-6.02, 6.02, 1.419], [2.007, 6.02, 1.419], [-2.007, 2.007, 1.419], [-2.007, 8.027, 2.838], [-6.02, 4.013, 2.838], [-6.02, 8.027, 2.838], [2.007, 8.027, 2.838], [-2.007, 4.013, 2.838], [0.0, 4.013, 4.257], [0.0, 8.027, 4.257], [-4.013, 4.013, 4.257], [-4.013, 8.027, 4.257], [0.0, 0.0, 4.257], [0.006, 6.008, 5.686], [0.017, 10.056, 5.692], [-4.015, 6.003, 5.718], [-4.096, 10.028, 5.632], [0.004, 2.016, 5.715], [-2.09, 10.035, 6.972], [-1.98, 5.943, 7.124], [1.995, 6.003, 7.152], [-6.019, 5.974, 7.186], [-1.993, 2.172, 7.188], [-1.868, 8.043, 8.325], [2.088, 8.116, 8.457], [-6.021, 3.833, 8.57], [-5.93, 8.001, 8.627], [-2.002, 4.164, 8.85], [0.07, 8.366, 9.782], [3.976, 8.043, 9.99], [0.076, 4.421, 10.363], [-3.882, 5.409, 10.385], [-4.8, 2.562, 10.419], [-3.039, 8.131, 10.459], [-5.464, 7.732, 10.998], [-4.247, 10.094, 11.382], [-0.662, 6.631, 11.388], [-6.412, 5.409, 11.421], [-2.162, 2.724, 11.741], [-4.35, 3.886, 12.487], [-1.733, 9.246, 12.497], [-0.995, 0.597, 12.508], [-3.055, 6.58, 12.532], [1.562, 5.772, 12.566], [0.28, 3.258, 12.633], [1.511, 7.653, 13.749], [-1.85, 10.972, 13.795], [-5.362, 7.702, 13.84], [-2.052, 4.381, 13.865], [-0.678, 7.098, 13.853], [0.646, 9.68, 13.878], [-3.21, 8.33, 13.856], [-4.009, 10.405, 13.888], [-4.543, 5.618, 13.873], [-6.714, 5.001, 13.912], [0.058, 4.996, 13.955], [-1.202, 2.253, 13.96], [1.663, 5.883, 15.238], [-4.386, 3.853, 15.264], [-1.696, 9.24, 15.269], [2.976, 8.517, 15.272], [-3.032, 6.56, 15.278], [0.327, 3.207, 15.3], [-0.85, 5.47, 16.179], [0.478, 8.128, 16.203], [-4.194, 8.806, 16.182], [-2.199, 2.774, 16.169], [-2.857, 11.472, 16.215], [-5.529, 6.112, 16.182], [-3.999, 7.03, 17.531], [-2.663, 9.702, 17.548], [0.679, 6.362, 17.542], [-5.332, 4.353, 17.545], [2.015, 9.034, 17.536], [-0.66, 3.693, 17.527], [1.474, 4.305, 17.555], [2.802, 6.966, 17.561], [-1.875, 7.64, 17.552], [0.123, 1.62, 17.561], [-0.534, 10.315, 17.55], [-3.209, 4.96, 17.544], [-0.833, 5.44, 18.915], [0.507, 8.121, 18.924], [-4.179, 8.783, 18.914], [-2.167, 2.772, 18.906], [-2.836, 11.467, 18.926], [-5.515, 6.117, 18.908], [-3.025, 6.536, 19.855], [-1.69, 9.218, 19.851], [1.653, 5.871, 19.853], [-4.359, 3.87, 19.854], [2.994, 8.551, 19.854], [0.32, 3.197, 19.859], [0.143, 4.954, 21.232], [1.477, 7.636, 21.226], [-3.206, 8.299, 21.22], [-1.192, 2.279, 21.231], [-1.865, 10.982, 21.222], [-4.539, 5.626, 21.224], [-5.334, 7.689, 21.215], [-3.993, 10.368, 21.216], [-0.647, 7.023, 21.22], [-6.664, 5.025, 21.219], [0.694, 9.704, 21.22], [-1.979, 4.341, 21.225], [-3.018, 6.529, 22.584], [-1.678, 9.213, 22.568], [1.666, 5.866, 22.574], [-4.35, 3.867, 22.586], [3.005, 8.543, 22.578], [0.328, 3.187, 22.598]]}, "structure_relaxed_in_r2scan": {"lattice_angstrom": [[4.013, 8.027, 0.0], [-8.027, 4.013, 0.0], [0.715, 1.411, 37.35]], "species": ["Re", "Re", "Re", "Re", "Re", "Re", "B", "Re", "B", "Re", "Re", "B", "B", "Re", "Re", "B", "Re", "B", "Re", "Re", "Re", "Re", "Re", "Re", "Ge", "Ge", "Ge", "Ge", "Ge", "Ge", "Ge", "Ge", "Ge", "Ge", "Ge", "Ge", "Ge", "Ge", "Ge", "Ge", "Ge", "Ge", "Ge", "Ge", "Ge", "Ge", "Ge", "Ge", "Ge", "Ge", "Ge", "Ge", "Ge", "Ge", "Ge", "Ge", "Ge", "Ge", "Ge", "Ge", "Ge", "Ge", "Ge", "Ge", "Ge", "Ge", "Ge", "Ge", "Ge", "Ge", "Ge", "Ge", "Ge", "Ge", "Ge", "Ge", "Ge", "Ge", "Ge", "Ge", "Ge", "Ge", "Ge", "Ge", "Ge", "Ge", "Ge", "Ge", "Ge", "Ge", "Ge", "Ge", "Ge", "Ge", "Ge", "Ge", "Ge", "Ge", "Ge", "Ge", "Ge", "Re", "Ge", "Ge", "Ge", "Ge", "Re", "Re", "Re", "Re", "Re", "Re", "B", "B", "Re", "Re", "Re", "Re", "B", "Re", "B", "Re", "B", "B", "Re", "Re", "Re", "Re", "Re", "Re", "Re", "Re", "Re", "Re", "Re", "Re", "B", "B", "B", "B", "B", "B", "Re", "Re", "Re", "Re", "Re", "Re", "Re", "Re", "Re", "Re", "Re", "Re", "Re", "Re", "Re", "Re", "Re", "Re", "B", "B", "B", "B", "B", "B", "Re", "Re", "Re", "Re", "Re", "Re", "Re", "Re", "Re", "Re", "Re", "Re"], "cartesian_positions_angstrom": [[-3.622, 10.091, -13.893], [-6.3, 4.724, -13.849], [-4.974, 7.399, -13.874], [-0.291, 6.712, -13.846], [-1.61, 4.077, -13.853], [1.048, 9.406, -13.848], [-1.542, 2.345, -12.453], [-1.306, 8.898, -12.519], [-2.126, 11.015, -12.444], [-2.667, 6.26, -12.531], [0.656, 2.931, -12.537], [-0.138, 4.98, -12.398], [1.202, 7.675, -12.398], [3.324, 8.282, -12.525], [-4.017, 3.584, -12.509], [-4.85, 5.654, -12.418], [2.026, 5.592, -12.503], [-3.465, 8.328, -12.454], [-0.282, 6.743, -11.126], [-3.647, 10.083, -11.21], [-5.013, 7.448, -11.199], [-1.711, 4.09, -11.11], [-6.386, 4.74, -11.108], [1.002, 9.419, -11.039], [-0.477, 1.945, -10.372], [-1.419, 9.059, -10.02], [-3.054, 6.133, -10.04], [2.15, 5.965, -9.98], [-3.899, 3.435, -9.802], [-0.792, 5.179, -9.056], [-5.495, 5.851, -9.069], [-2.74, 11.239, -9.064], [1.643, 8.153, -8.861], [-5.838, 8.13, -8.377], [-1.931, 7.486, -8.234], [-4.592, 3.96, -7.39], [3.72, 7.966, -7.293], [0.105, 4.067, -7.053], [0.085, 7.986, -6.96], [-3.928, 8.038, -6.901], [-0.027, 10.109, -5.738], [-4.016, 5.882, -5.716], [-4.028, 10.119, -5.651], [-0.021, 1.928, -5.769], [0.044, 5.998, -5.586], [2.007, 6.02, -4.257], [-2.007, 2.007, -4.257], [-2.007, 6.02, -4.257], [-2.007, 10.033, -4.257], [-6.02, 6.02, -4.257], [2.007, 8.027, -2.838], [-2.007, 4.013, -2.838], [-2.007, 8.027, -2.838], [-6.02, 4.013, -2.838], [-6.02, 8.027, -2.838], [-4.013, 8.027, -1.419], [0.0, 0.0, -1.419], [0.0, 4.013, -1.419], [0.0, 8.027, -1.419], [-4.013, 4.013, -1.419], [-4.013, 10.033, 0.0], [0.0, 2.007, 0.0], [0.0, 6.02, 0.0], [0.0, 10.033, 0.0], [-4.013, 6.02, 0.0], [-2.007, 6.02, 1.419], [-2.007, 10.033, 1.419], [-6.02, 6.02, 1.419], [2.007, 6.02, 1.419], [-2.007, 2.007, 1.419], [-2.007, 8.027, 2.838], [-6.02, 4.013, 2.838], [-6.02, 8.027, 2.838], [2.007, 8.027, 2.838], [-2.007, 4.013, 2.838], [0.0, 4.013, 4.257], [0.0, 8.027, 4.257], [-4.013, 4.013, 4.257], [-4.013, 8.027, 4.257], [0.0, 0.0, 4.257], [0.014, 6.016, 5.68], [0.036, 10.051, 5.676], [-4.006, 6.011, 5.704], [-4.073, 10.032, 5.632], [0.01, 2.013, 5.7], [-2.054, 10.048, 6.955], [-1.971, 5.961, 7.112], [2.011, 6.003, 7.141], [-6.014, 5.989, 7.16], [-1.981, 2.181, 7.164], [-1.86, 8.062, 8.326], [2.124, 8.129, 8.439], [-5.962, 3.855, 8.547], [-5.918, 8.008, 8.62], [-2.015, 4.174, 8.824], [0.105, 8.366, 9.746], [4.027, 8.006, 9.948], [0.114, 4.41, 10.388], [-3.965, 5.402, 10.378], [-4.703, 2.575, 10.383], [-3.01, 8.142, 10.473], [-5.429, 7.629, 10.96], [-4.28, 10.09, 11.344], [-0.617, 6.663, 11.376], [-6.421, 5.341, 11.463], [-2.14, 2.662, 11.722], [-4.321, 3.853, 12.505], [-1.65, 9.208, 12.47], [-0.957, 0.573, 12.524], [-3.027, 6.546, 12.527], [1.618, 5.749, 12.596], [0.336, 3.226, 12.634], [1.506, 7.639, 13.71], [-1.829, 10.947, 13.754], [-5.328, 7.681, 13.871], [-2.038, 4.337, 13.903], [-0.671, 7.067, 13.861], [0.668, 9.673, 13.904], [-3.178, 8.306, 13.777], [-3.978, 10.354, 13.895], [-4.516, 5.602, 13.837], [-6.668, 4.996, 13.954], [0.064, 4.969, 13.915], [-1.181, 2.244, 13.927], [1.647, 5.896, 15.225], [-4.415, 3.85, 15.273], [-1.713, 9.224, 15.223], [2.972, 8.488, 15.228], [-3.032, 6.564, 15.255], [0.316, 3.206, 15.296], [-0.841, 5.458, 16.145], [0.488, 8.127, 16.179], [-4.195, 8.796, 16.167], [-2.196, 2.739, 16.15], [-2.87, 11.438, 16.184], [-5.52, 6.118, 16.16], [-4.037, 7.04, 17.58], [-2.715, 9.712, 17.589], [0.628, 6.374, 17.577], [-5.375, 4.361, 17.582], [1.97, 9.051, 17.584], [-0.711, 3.706, 17.559], [1.433, 4.313, 17.522], [2.763, 6.982, 17.526], [-1.902, 7.652, 17.513], [0.088, 1.625, 17.508], [-0.576, 10.304, 17.508], [-3.239, 4.967, 17.501], [-0.9, 5.461, 18.911], [0.442, 8.137, 18.927], [-4.257, 8.807, 18.915], [-2.237, 2.803, 18.909], [-2.908, 11.498, 18.912], [-5.592, 6.144, 18.899], [-3.058, 6.546, 19.824], [-1.724, 9.222, 19.821], [1.626, 5.868, 19.826], [-4.393, 3.873, 19.828], [2.973, 8.564, 19.829], [0.29, 3.194, 19.833], [0.09, 4.974, 21.17], [1.426, 7.654, 21.164], [-3.252, 8.314, 21.169], [-1.259, 2.3, 21.174], [-1.903, 10.988, 21.172], [-4.585, 5.636, 21.15], [-5.39, 7.701, 21.223], [-4.044, 10.389, 21.217], [-0.713, 7.054, 21.225], [-6.722, 5.037, 21.225], [0.62, 9.721, 21.228], [-2.043, 4.372, 21.245], [-3.112, 6.564, 22.578], [-1.776, 9.244, 22.588], [1.584, 5.903, 22.556], [-4.435, 3.911, 22.581], [2.911, 8.579, 22.566], [0.245, 3.217, 22.577]]}}, {"contact_face": "(010)", "contact_strains_percent": [-2.1, -2.5], "area_angstrom2": 80.5, "formula": "B24Ge82Re84", "electron_barrier_eV": 0.52, "hole_barrier_eV": 0.13, "interface_energy_J_per_m2": 1.94, "rough_electron_barriers_at_the_semiconductors_upper_and_lower_faces_from_the_field_in_its_middle_eV": [0.47, 0.58], "k_mesh": [6, 2, 1], "largest_force_eV_per_angstrom": 0.108, "relaxation_settled": true, "thickest_mixed_layer_angstrom": 0.0, "contact_atoms": 108, "contact_atoms_over_3.6_angstrom_from_the_semiconductors": 78, "structure_from_the_learned_potential": {"lattice_angstrom": [[4.013, 4.013, 0.0], [-12.04, 8.027, 0.0], [6.7, -1.254, 39.249]], "species": ["Re", "Re", "Re", "Re", "Re", "Re", "Re", "Re", "Re", "Re", "Re", "Re", "Re", "Re", "Re", "Re", "Re", "Re", "Re", "Re", "Re", "Re", "Re", "Re", "Ge", "Ge", "Ge", "Ge", "Ge", "Ge", "Ge", "Ge", "Ge", "Ge", "Ge", "Ge", "Ge", "Ge", "Ge", "Ge", "Ge", "Ge", "Ge", "Ge", "Ge", "Ge", "Ge", "Ge", "Ge", "Ge", "Ge", "Ge", "Ge", "Ge", "Ge", "Ge", "Ge", "Ge", "Ge", "Ge", "Ge", "Ge", "Ge", "Ge", "Ge", "Ge", "Ge", "Ge", "Ge", "Ge", "Ge", "Ge", "Ge", "Ge", "Ge", "Ge", "Ge", "Ge", "Ge", "Ge", "Ge", "Ge", "Ge", "Ge", "Ge", "Ge", "Ge", "Ge", "Ge", "Ge", "Ge", "Ge", "Ge", "Ge", "Ge", "Ge", "Ge", "Ge", "Ge", "Ge", "Ge", "Ge", "Ge", "Ge", "Ge", "Ge", "Re", "Re", "Re", "Re", "Re", "Re", "Re", "Re", "Re", "Re", "Re", "Re", "B", "B", "B", "B", "B", "B", "B", "B", "Re", "Re", "Re", "Re", "Re", "Re", "Re", "Re", "Re", "Re", "Re", "Re", "Re", "Re", "Re", "Re", "Re", "Re", "Re", "Re", "Re", "Re", "Re", "Re", "B", "B", "B", "B", "B", "B", "B", "B", "Re", "Re", "Re", "Re", "Re", "Re", "Re", "Re", "Re", "Re", "Re", "Re", "Re", "Re", "Re", "Re", "Re", "Re", "Re", "Re", "Re", "Re", "Re", "Re", "B", "B", "B", "B", "B", "B", "B", "B"], "cartesian_positions_angstrom": [[-6.053, 10.711, -15.192], [-8.066, 8.701, -15.18], [-2.907, 7.564, -15.173], [-3.021, 3.66, -15.148], [-4.916, 5.556, -15.168], [0.075, 0.583, -15.134], [-1.01, 5.672, -15.139], [2.069, 2.57, -15.126], [-5.498, 8.122, -14.497], [-7.49, 6.124, -14.493], [1.537, 5.116, -14.383], [-0.475, 3.128, -14.38], [-8.036, 10.676, -13.283], [-2.964, 5.611, -13.24], [-10.006, 8.633, -13.223], [-4.98, 3.631, -13.224], [-5.478, 10.119, -12.642], [-3.509, 8.149, -12.639], [-7.466, 8.078, -12.588], [-5.529, 6.154, -12.588], [-2.466, 3.075, -12.531], [-0.464, 1.152, -12.503], [1.463, 3.121, -12.486], [-0.422, 5.105, -12.464], [-1.987, 6.697, -11.059], [-10.957, 7.552, -11.053], [-8.714, 9.665, -11.054], [-3.84, 4.688, -10.994], [-7.598, 6.094, -10.963], [-5.496, 8.204, -10.965], [1.608, 5.148, -10.823], [-0.766, 3.36, -10.62], [1.426, 2.316, -9.662], [-5.727, 5.582, -9.492], [-10.262, 8.067, -8.7], [-1.938, 4.497, -8.543], [-5.847, 7.9, -8.546], [-1.95, 7.249, -8.493], [1.898, 4.37, -8.444], [-8.069, 8.029, -7.341], [-3.934, 3.905, -7.146], [3.943, 4.06, -7.108], [-3.916, 7.954, -7.082], [-0.056, 4.129, -7.001], [0.003, 2.046, -5.675], [-8.003, 6.052, -5.754], [-8.054, 10.002, -5.75], [0.023, 6.056, -5.587], [-4.036, 5.937, -5.685], [-6.02, 10.033, -4.257], [-2.007, 6.02, -4.257], [-6.02, 6.02, -4.257], [2.007, 2.007, -4.257], [-2.007, 2.007, -4.257], [-10.033, 8.027, -2.838], [-2.007, 8.027, -2.838], [-6.02, 8.027, -2.838], [2.007, 4.013, -2.838], [-2.007, 4.013, -2.838], [-4.013, 8.027, -1.419], [0.0, 4.013, -1.419], [-4.013, 4.013, -1.419], [-8.027, 8.027, -1.419], [4.013, 4.013, -1.419], [-8.027, 6.02, 0.0], [0.0, 6.02, 0.0], [-4.013, 6.02, 0.0], [-8.027, 10.033, 0.0], [0.0, 2.007, 0.0], [-2.007, 6.02, 1.419], [2.007, 2.007, 1.419], [-2.007, 2.007, 1.419], [-6.02, 6.02, 1.419], [-6.02, 10.033, 1.419], [-2.007, 8.027, 2.838], [2.007, 4.013, 2.838], [-2.007, 4.013, 2.838], [-6.02, 8.027, 2.838], [-10.033, 8.027, 2.838], [0.0, 4.013, 4.257], [-8.027, 8.027, 4.257], [4.013, 4.013, 4.257], [-4.013, 4.013, 4.257], [-4.013, 8.027, 4.257], [-0.057, 6.032, 5.691], [-8.033, 10.052, 5.605], [0.002, 1.982, 5.736], [-4.029, 6.04, 5.785], [-7.964, 5.994, 5.627], [-5.994, 10.002, 6.895], [-9.942, 10.004, 7.114], [-2.09, 1.972, 7.128], [-6.104, 6.059, 7.221], [-1.984, 6.098, 7.254], [-9.657, 7.85, 8.377], [-6.428, 8.229, 8.483], [-1.969, 3.976, 8.552], [1.938, 3.944, 8.593], [-6.129, 4.123, 8.784], [-11.82, 8.214, 9.474], [-4.502, 8.059, 9.95], [-3.871, 4.592, 9.991], [-0.059, 3.215, 10.014], [-7.716, 9.681, 10.277], [0.254, 5.895, 10.699], [-8.861, 6.936, 10.7], [-6.264, 4.318, 11.426], [2.699, 3.353, 11.432], [0.644, 1.352, 11.616], [-4.272, 6.334, 11.706], [-4.756, 8.903, 12.406], [-6.816, 6.81, 12.408], [-8.782, 8.874, 12.422], [-1.811, 1.835, 12.447], [-6.791, 10.836, 12.432], [-1.753, 5.887, 12.465], [0.204, 3.883, 12.465], [-3.791, 3.812, 12.488], [-0.322, 0.276, 13.304], [-1.787, 3.853, 13.286], [1.765, 2.38, 13.314], [-6.754, 8.815, 13.282], [-3.244, 7.419, 13.34], [-5.346, 5.31, 13.35], [-8.809, 6.874, 13.374], [0.227, 5.848, 13.434], [-5.219, 7.294, 14.554], [-10.414, 8.466, 14.578], [-3.388, 5.46, 14.593], [1.812, 4.291, 14.586], [-0.192, 2.262, 14.589], [-7.224, 5.294, 14.584], [-1.38, 7.442, 14.608], [-8.408, 10.468, 14.618], [-2.782, 2.873, 15.088], [-7.811, 7.89, 15.052], [-0.803, 4.846, 15.085], [-5.82, 9.883, 15.054], [1.718, 2.353, 16.583], [-3.304, 7.379, 16.579], [-0.286, 0.348, 16.583], [-5.307, 5.374, 16.578], [-0.866, 2.935, 17.094], [-5.888, 7.958, 17.076], [1.137, 4.946, 17.087], [-7.897, 5.954, 17.08], [-2.721, 4.789, 17.098], [-7.732, 9.801, 17.098], [-0.71, 6.792, 17.097], [-9.737, 7.793, 17.081], [-0.787, 4.861, 18.224], [-5.802, 9.879, 18.225], [-2.791, 2.856, 18.224], [-7.808, 7.871, 18.224], [0.721, 1.347, 18.257], [-4.307, 6.376, 18.253], [2.724, 3.357, 18.255], [-6.313, 4.369, 18.249], [0.782, 3.294, 19.342], [-4.241, 8.319, 19.345], [-1.224, 1.287, 19.342], [-6.248, 6.312, 19.345], [-9.384, 9.446, 19.352], [-2.368, 6.444, 19.345], [-7.377, 11.453, 19.352], [-4.375, 4.437, 19.345], [-1.796, 3.865, 19.913], [-6.812, 8.882, 19.922], [0.212, 5.872, 19.913], [-8.817, 6.876, 19.922], [2.721, 3.365, 21.32], [-6.312, 4.371, 21.319], [0.715, 1.358, 21.32], [-4.306, 6.378, 21.319], [0.135, 3.942, 21.888], [-4.888, 8.967, 21.898], [-1.873, 1.935, 21.887], [-6.895, 6.958, 21.905], [-1.721, 5.797, 21.888], [-6.73, 10.81, 21.908], [-3.727, 3.79, 21.888], [-8.736, 8.802, 21.904], [0.212, 5.869, 23.02], [-8.818, 6.877, 23.086], [-1.795, 3.863, 23.027], [-6.809, 8.883, 23.09], [1.733, 2.348, 23.02], [-3.321, 7.402, 23.019], [-0.273, 0.34, 23.022], [-5.334, 5.398, 23.025]]}, "structure_relaxed_in_r2scan": {"lattice_angstrom": [[4.013, 4.013, 0.0], [-12.04, 8.027, 0.0], [6.674, -1.183, 39.247]], "species": ["Re", "Re", "Re", "Re", "Re", "Re", "Re", "Re", "Re", "Re", "Re", "Re", "Re", "Re", "Re", "Re", "Re", "Re", "Re", "Re", "Re", "Re", "Re", "Re", "Ge", "Ge", "Ge", "Ge", "Ge", "Ge", "Ge", "Ge", "Ge", "Ge", "Ge", "Ge", "Ge", "Ge", "Ge", "Ge", "Ge", "Ge", "Ge", "Ge", "Ge", "Ge", "Ge", "Ge", "Ge", "Ge", "Ge", "Ge", "Ge", "Ge", "Ge", "Ge", "Ge", "Ge", "Ge", "Ge", "Ge", "Ge", "Ge", "Ge", "Ge", "Ge", "Ge", "Ge", "Ge", "Ge", "Ge", "Ge", "Ge", "Ge", "Ge", "Ge", "Ge", "Ge", "Ge", "Ge", "Ge", "Ge", "Ge", "Ge", "Ge", "Ge", "Ge", "Ge", "Ge", "Ge", "Ge", "Ge", "Ge", "Ge", "Ge", "Ge", "Ge", "Ge", "Ge", "Ge", "Ge", "Ge", "Ge", "Ge", "Ge", "Ge", "Re", "Re", "Re", "Re", "Re", "Re", "Re", "Re", "Re", "Re", "Re", "Re", "B", "B", "B", "B", "B", "B", "B", "B", "Re", "Re", "Re", "Re", "Re", "Re", "Re", "Re", "Re", "Re", "Re", "Re", "Re", "Re", "Re", "Re", "Re", "Re", "Re", "Re", "Re", "Re", "Re", "Re", "B", "B", "B", "B", "B", "B", "B", "B", "Re", "Re", "Re", "Re", "Re", "Re", "Re", "Re", "Re", "Re", "Re", "Re", "Re", "Re", "Re", "Re", "Re", "Re", "Re", "Re", "Re", "Re", "Re", "Re", "B", "B", "B", "B", "B", "B", "B", "B"], "cartesian_positions_angstrom": [[-6.08, 10.688, -15.209], [-8.099, 8.68, -15.194], [-2.926, 7.542, -15.134], [-3.046, 3.636, -15.141], [-4.943, 5.523, -15.107], [0.048, 0.554, -15.048], [-1.038, 5.65, -15.114], [2.043, 2.543, -15.045], [-5.53, 8.104, -14.526], [-7.526, 6.102, -14.523], [1.493, 5.085, -14.406], [-0.518, 3.109, -14.388], [-8.042, 10.615, -13.265], [-2.994, 5.583, -13.24], [-10.021, 8.586, -13.219], [-5.004, 3.598, -13.208], [-5.502, 10.086, -12.664], [-3.559, 8.121, -12.653], [-7.494, 8.051, -12.622], [-5.569, 6.128, -12.592], [-2.49, 3.064, -12.541], [-0.5, 1.111, -12.523], [1.448, 3.086, -12.466], [-0.447, 5.086, -12.485], [-2.054, 6.668, -11.023], [-10.997, 7.529, -11.008], [-8.677, 9.628, -10.986], [-3.831, 4.696, -10.954], [-7.62, 6.077, -10.934], [-5.548, 8.208, -10.93], [1.562, 5.159, -10.813], [-0.727, 3.284, -10.657], [1.475, 2.371, -9.63], [-5.746, 5.564, -9.442], [-10.227, 8.118, -8.686], [-1.955, 4.522, -8.506], [-5.861, 7.861, -8.506], [-1.924, 7.21, -8.454], [1.888, 4.427, -8.414], [-8.055, 8.046, -7.29], [-3.929, 3.936, -7.111], [3.952, 4.071, -7.114], [-3.899, 7.966, -7.081], [-0.075, 4.101, -6.991], [0.015, 2.035, -5.663], [-8.007, 6.05, -5.745], [-8.053, 10.026, -5.737], [0.014, 6.05, -5.585], [-4.038, 5.964, -5.671], [-6.02, 10.033, -4.257], [-2.007, 6.02, -4.257], [-6.02, 6.02, -4.257], [2.007, 2.007, -4.257], [-2.007, 2.007, -4.257], [-10.033, 8.027, -2.838], [-2.007, 8.027, -2.838], [-6.02, 8.027, -2.838], [2.007, 4.013, -2.838], [-2.007, 4.013, -2.838], [-4.013, 8.027, -1.419], [0.0, 4.013, -1.419], [-4.013, 4.013, -1.419], [-8.027, 8.027, -1.419], [4.013, 4.013, -1.419], [-8.027, 6.02, 0.0], [0.0, 6.02, 0.0], [-4.013, 6.02, 0.0], [-8.027, 10.033, 0.0], [0.0, 2.007, 0.0], [-2.007, 6.02, 1.419], [2.007, 2.007, 1.419], [-2.007, 2.007, 1.419], [-6.02, 6.02, 1.419], [-6.02, 10.033, 1.419], [-2.007, 8.027, 2.838], [2.007, 4.013, 2.838], [-2.007, 4.013, 2.838], [-6.02, 8.027, 2.838], [-10.033, 8.027, 2.838], [0.0, 4.013, 4.257], [-8.027, 8.027, 4.257], [4.013, 4.013, 4.257], [-4.013, 4.013, 4.257], [-4.013, 8.027, 4.257], [-0.075, 6.042, 5.674], [-8.025, 10.045, 5.607], [-0.015, 1.987, 5.698], [-4.023, 6.04, 5.771], [-7.962, 6.004, 5.638], [-5.988, 10.048, 6.915], [-9.978, 9.985, 7.056], [-2.095, 2.026, 7.064], [-6.08, 6.076, 7.223], [-1.994, 6.074, 7.251], [-9.744, 7.908, 8.431], [-6.341, 8.25, 8.486], [-1.916, 3.957, 8.577], [1.944, 3.973, 8.423], [-6.084, 4.123, 8.77], [-11.936, 8.187, 9.487], [-4.412, 8.043, 9.956], [-3.864, 4.583, 9.99], [0.118, 3.215, 9.987], [-7.723, 9.645, 10.266], [0.261, 5.873, 10.688], [-8.858, 6.888, 10.706], [-6.229, 4.3, 11.458], [2.708, 3.317, 11.498], [0.647, 1.324, 11.613], [-4.241, 6.318, 11.678], [-4.752, 8.883, 12.438], [-6.783, 6.806, 12.406], [-8.762, 8.827, 12.421], [-1.788, 1.824, 12.457], [-6.747, 10.797, 12.45], [-1.726, 5.838, 12.445], [0.223, 3.861, 12.474], [-3.753, 3.777, 12.482], [-0.301, 0.238, 13.295], [-1.765, 3.83, 13.331], [1.773, 2.33, 13.321], [-6.76, 8.797, 13.316], [-3.23, 7.392, 13.317], [-5.31, 5.293, 13.329], [-8.765, 6.85, 13.406], [0.244, 5.822, 13.447], [-5.189, 7.258, 14.57], [-10.402, 8.436, 14.581], [-3.373, 5.428, 14.587], [1.842, 4.244, 14.58], [-0.165, 2.232, 14.601], [-7.197, 5.272, 14.584], [-1.363, 7.421, 14.582], [-8.39, 10.426, 14.623], [-2.761, 2.836, 15.1], [-7.788, 7.856, 15.095], [-0.779, 4.825, 15.101], [-5.794, 9.846, 15.078], [1.746, 2.322, 16.575], [-3.273, 7.346, 16.553], [-0.26, 0.317, 16.57], [-5.28, 5.339, 16.555], [-0.849, 2.911, 17.084], [-5.862, 7.923, 17.069], [1.163, 4.913, 17.064], [-7.871, 5.922, 17.058], [-2.699, 4.761, 17.096], [-7.708, 9.773, 17.101], [-0.693, 6.767, 17.073], [-9.718, 7.766, 17.091], [-0.763, 4.841, 18.224], [-5.776, 9.849, 18.239], [-2.78, 2.826, 18.222], [-7.786, 7.84, 18.242], [0.717, 1.344, 18.247], [-4.321, 6.386, 18.234], [2.716, 3.362, 18.248], [-6.324, 4.374, 18.238], [0.782, 3.289, 19.349], [-4.242, 8.312, 19.367], [-1.225, 1.28, 19.35], [-6.251, 6.308, 19.366], [-9.386, 9.444, 19.337], [-2.368, 6.438, 19.309], [-7.378, 11.447, 19.341], [-4.379, 4.432, 19.306], [-1.8, 3.864, 19.912], [-6.817, 8.887, 19.949], [0.204, 5.871, 19.916], [-8.83, 6.88, 19.948], [2.722, 3.355, 21.315], [-6.306, 4.357, 21.304], [0.714, 1.35, 21.314], [-4.296, 6.356, 21.298], [0.132, 3.939, 21.865], [-4.894, 8.958, 21.884], [-1.878, 1.931, 21.874], [-6.898, 6.95, 21.898], [-1.732, 5.794, 21.884], [-6.742, 10.808, 21.93], [-3.74, 3.789, 21.882], [-8.75, 8.797, 21.926], [0.2, 5.87, 23.012], [-8.832, 6.87, 23.089], [-1.814, 3.872, 23.013], [-6.821, 8.883, 23.098], [1.683, 2.392, 23.01], [-3.405, 7.472, 23.007], [-0.328, 0.388, 23.018], [-5.406, 5.467, 23.02]]}}, {"contact_face": "(001)", "contact_strains_percent": [5.1, -0.9], "area_angstrom2": 112.7, "formula": "B32Ge123Re96", "electron_barrier_eV": 0.63, "hole_barrier_eV": 0.02, "interface_energy_J_per_m2": 1.82, "rough_electron_barriers_at_the_semiconductors_upper_and_lower_faces_from_the_field_in_its_middle_eV": [0.71, 0.56], "k_mesh": [4, 2, 1], "largest_force_eV_per_angstrom": 0.091, "relaxation_settled": true, "thickest_mixed_layer_angstrom": 0.0, "contact_atoms": 128, "contact_atoms_over_3.6_angstrom_from_the_semiconductors": 81, "structure_from_the_learned_potential": {"lattice_angstrom": [[4.013, 8.027, 0.0], [-12.04, 4.013, 0.0], [-5.904, 1.297, 39.151]], "species": ["Re", "Re", "Re", "Re", "Re", "Re", "Re", "Re", "B", "B", "B", "B", "B", "B", "B", "B", "Re", "Re", "Re", "Re", "Re", "Re", "Re", "Re", "Re", "Re", "Re", "Re", "Re", "Re", "Re", "Re", "Ge", "Ge", "Ge", "Ge", "Ge", "Ge", "Ge", "Ge", "Ge", "Ge", "Ge", "Ge", "Ge", "Ge", "Ge", "Ge", "Ge", "Ge", "Ge", "Ge", "Ge", "Ge", "Ge", "Ge", "Ge", "Ge", "Ge", "Ge", "Ge", "Ge", "Ge", "Ge", "Ge", "Ge", "Ge", "Ge", "Ge", "Ge", "Ge", "Ge", "Ge", "Ge", "Ge", "Ge", "Ge", "Ge", "Ge", "Ge", "Ge", "Ge", "Ge", "Ge", "Ge", "Ge", "Ge", "Ge", "Ge", "Ge", "Ge", "Ge", "Ge", "Ge", "Ge", "Ge", "Ge", "Ge", "Ge", "Ge", "Ge", "Ge", "Ge", "Ge", "Ge", "Ge", "Ge", "Ge", "Ge", "Ge", "Ge", "Ge", "Ge", "Ge", "Ge", "Ge", "Ge", "Ge", "Ge", "Ge", "Ge", "Ge", "Ge", "Ge", "Ge", "Ge", "Ge", "Ge", "Ge", "Ge", "Ge", "Ge", "Ge", "Ge", "Ge", "Ge", "Ge", "Ge", "Ge", "Ge", "Ge", "Ge", "Ge", "Ge", "Ge", "Ge", "Ge", "Ge", "Ge", "Ge", "Ge", "Ge", "Ge", "Ge", "Ge", "Re", "Re", "Re", "Re", "Re", "Re", "Re", "Re", "Re", "Re", "Re", "Re", "Re", "Re", "Re", "Re", "B", "B", "B", "B", "B", "B", "B", "B", "Re", "Re", "Re", "Re", "Re", "Re", "Re", "Re", "Re", "Re", "Re", "Re", "Re", "Re", "Re", "Re", "Re", "Re", "Re", "Re", "Re", "Re", "Re", "Re", "B", "B", "B", "B", "B", "B", "B", "B", "Re", "Re", "Re", "Re", "Re", "Re", "Re", "Re", "Re", "Re", "Re", "Re", "Re", "Re", "Re", "Re", "B", "B", "B", "B", "B", "B", "B", "B", "Re", "Re", "Re", "Re", "Re", "Re", "Re", "Re", "Re", "Re", "Re", "Re", "Re", "Re", "Re", "Re"], "cartesian_positions_angstrom": [[-4.551, 2.351, -14.398], [2.946, 6.842, -14.324], [-8.057, 5.848, -14.324], [-5.574, 7.375, -14.344], [0.44, 5.362, -14.31], [-3.056, 8.899, -14.341], [-2.066, 3.902, -14.329], [-10.603, 4.359, -14.278], [-2.669, 2.007, -13.144], [-7.242, 10.526, -13.075], [-8.784, 4.022, -13.059], [-0.255, 3.508, -13.047], [-3.731, 7.03, -13.072], [-6.209, 5.526, -13.036], [-1.222, 8.496, -13.021], [2.276, 4.981, -12.964], [-6.642, 3.301, -12.953], [-4.168, 4.681, -12.899], [0.856, 7.748, -12.853], [-7.679, 8.23, -12.848], [-10.132, 6.748, -12.809], [-1.666, 6.236, -12.78], [-5.148, 9.721, -12.815], [-0.624, 1.122, -12.731], [-4.439, 2.136, -11.833], [3.088, 6.632, -11.715], [-5.429, 7.174, -11.744], [0.512, 5.135, -11.687], [-2.952, 8.645, -11.747], [-7.953, 5.563, -11.687], [-1.968, 3.449, -11.646], [-10.4, 3.88, -11.571], [0.292, 2.677, -10.796], [-8.034, 3.042, -10.81], [-2.438, 0.998, -10.678], [-3.638, 5.661, -10.685], [-6.904, 9.46, -10.628], [-1.212, 6.321, -10.122], [-9.548, 6.096, -9.783], [-5.842, 2.131, -9.794], [-6.422, 5.946, -9.709], [1.927, 5.769, -9.662], [-2.031, 4.112, -8.994], [-10.075, 3.894, -8.761], [-6.13, 8.121, -8.615], [-1.896, 8.1, -8.518], [1.96, 7.932, -8.512], [-5.995, 4.044, -8.29], [-9.928, 7.924, -8.2], [-4.021, 8.028, -7.238], [-12.011, 4.042, -7.207], [-0.114, 3.967, -7.204], [-3.85, 4.05, -7.168], [-8.132, 3.967, -7.119], [0.025, 8.058, -7.013], [-7.919, 8.056, -6.922], [-0.02, 2.007, -5.713], [-0.01, 5.972, -5.701], [-8.023, 5.972, -5.651], [-8.022, 10.125, -5.657], [-3.986, 2.071, -5.672], [-4.005, 6.047, -5.725], [-4.023, 9.987, -5.706], [-6.02, 10.033, -4.257], [-10.033, 6.02, -4.257], [-6.02, 2.007, -4.257], [-6.02, 6.02, -4.257], [2.007, 6.02, -4.257], [-2.007, 2.007, -4.257], [-2.007, 6.02, -4.257], [-10.033, 4.013, -2.838], [-10.033, 8.027, -2.838], [-6.02, 4.013, -2.838], [-6.02, 8.027, -2.838], [2.007, 8.027, -2.838], [-2.007, 4.013, -2.838], [-2.007, 8.027, -2.838], [-4.013, 8.027, -1.419], [-8.027, 4.013, -1.419], [0.0, 8.027, -1.419], [-4.013, 4.013, -1.419], [-8.027, 8.027, -1.419], [0.0, 0.0, -1.419], [0.0, 4.013, -1.419], [-4.013, 10.033, 0.0], [-8.027, 6.02, 0.0], [-4.013, 2.007, 0.0], [-4.013, 6.02, 0.0], [-8.027, 10.033, 0.0], [0.0, 2.007, 0.0], [0.0, 6.02, 0.0], [-2.007, 6.02, 1.419], [-6.02, 2.007, 1.419], [2.007, 6.02, 1.419], [-2.007, 2.007, 1.419], [-6.02, 6.02, 1.419], [-6.02, 10.033, 1.419], [-10.033, 6.02, 1.419], [-2.007, 8.027, 2.838], [-6.02, 4.013, 2.838], [2.007, 8.027, 2.838], [-2.007, 4.013, 2.838], [-6.02, 8.027, 2.838], [-10.033, 4.013, 2.838], [-10.033, 8.027, 2.838], [0.0, 4.013, 4.257], [0.0, 8.027, 4.257], [-8.027, 8.027, 4.257], [0.0, 0.0, 4.257], [-4.013, 4.013, 4.257], [-4.013, 8.027, 4.257], [-8.027, 4.013, 4.257], [-0.001, 6.036, 5.671], [-4.035, 1.993, 5.687], [-8.008, 10.02, 5.674], [-0.027, 2.01, 5.696], [-4.014, 6.027, 5.704], [-3.999, 10.028, 5.704], [-8.036, 6.024, 5.661], [-10.033, 5.989, 7.082], [2.015, 6.068, 7.072], [-6.058, 6.033, 7.109], [-6.014, 9.935, 7.118], [-1.982, 6.044, 7.13], [-2.052, 1.978, 7.136], [-6.008, 2.043, 7.165], [1.971, 4.044, 8.428], [-10.039, 3.926, 8.464], [-2.126, 4.003, 8.541], [-6.032, 4.079, 8.586], [-2.005, 8.07, 8.604], [2.143, 8.006, 8.61], [-5.978, 7.967, 8.658], [-0.043, 3.696, 9.8], [-4.072, 4.945, 9.83], [-8.098, 3.932, 9.923], [0.096, 7.915, 9.927], [-8.118, 8.027, 9.93], [-7.871, 11.94, 10.102], [-3.918, 7.818, 10.249], [-0.364, 5.754, 11.011], [-8.833, 5.998, 11.033], [0.715, 1.916, 11.512], [-7.712, 9.841, 11.563], [-4.123, 10.099, 11.599], [-2.37, 6.734, 12.067], [0.05, 8.846, 12.193], [-4.14, 4.342, 12.212], [-5.956, 2.23, 12.804], [-5.488, 7.326, 13.054], [-2.2, 3.149, 13.088], [2.624, 6.727, 13.098], [0.446, 4.961, 13.177], [-7.939, 5.554, 13.209], [-10.569, 4.0, 13.247], [0.125, 2.507, 14.054], [-6.874, 9.434, 14.076], [-8.345, 2.97, 14.104], [-2.357, 0.838, 14.147], [-0.897, 7.404, 14.162], [-3.435, 5.938, 14.18], [-5.836, 4.454, 14.194], [-9.384, 7.936, 14.204], [-1.159, 4.811, 15.277], [-4.644, 8.355, 15.3], [-9.632, 5.343, 15.286], [-7.142, 6.846, 15.297], [3.885, 7.801, 15.293], [1.336, 6.288, 15.309], [-2.139, 9.821, 15.32], [-3.62, 3.251, 15.357], [-0.062, 9.019, 15.46], [-8.561, 9.529, 15.452], [-2.586, 7.555, 15.473], [-6.044, 10.979, 15.471], [-1.524, 2.473, 15.498], [0.939, 3.975, 15.53], [-7.571, 4.493, 15.56], [-5.087, 6.036, 15.57], [0.288, 2.137, 16.753], [-4.228, 10.676, 16.78], [-6.738, 9.183, 16.771], [-5.732, 4.144, 16.801], [1.763, 8.688, 16.781], [-9.25, 7.684, 16.776], [-0.756, 7.174, 16.796], [-3.233, 5.666, 16.804], [2.937, 6.471, 17.579], [-4.583, 1.925, 17.619], [-3.081, 8.461, 17.616], [-10.597, 3.955, 17.571], [-2.076, 3.452, 17.6], [-8.092, 5.476, 17.596], [0.408, 4.953, 17.595], [-5.588, 6.985, 17.605], [-7.693, 7.912, 19.043], [0.832, 7.401, 19.039], [-1.674, 5.893, 19.062], [-5.185, 9.411, 19.052], [-0.669, 0.879, 19.026], [-6.687, 2.88, 19.065], [-10.198, 6.401, 19.033], [-4.182, 4.386, 19.07], [-2.763, 1.62, 18.911], [-6.272, 5.135, 18.886], [-8.776, 3.636, 18.877], [-0.254, 3.121, 18.886], [-3.772, 6.635, 18.91], [2.245, 4.64, 18.875], [-1.268, 8.139, 18.921], [-7.279, 10.162, 18.874], [3.019, 6.251, 20.252], [-4.512, 1.735, 20.292], [-3.011, 8.254, 20.293], [-10.519, 3.745, 20.251], [-1.999, 3.235, 20.282], [-8.012, 5.246, 20.261], [0.511, 4.739, 20.27], [-5.515, 6.745, 20.275], [1.83, 8.588, 21.317], [-5.692, 4.065, 21.369], [-4.171, 10.605, 21.346], [0.334, 2.076, 21.293], [-3.192, 5.566, 21.348], [-9.19, 7.596, 21.318], [-0.676, 7.081, 21.331], [-6.686, 9.096, 21.334], [-8.427, 9.214, 22.704], [0.091, 8.695, 22.72], [-2.414, 7.177, 22.717], [-5.902, 10.699, 22.705], [-1.415, 2.176, 22.68], [-7.42, 4.189, 22.754], [1.108, 3.696, 22.68], [-4.932, 5.676, 22.741], [-3.512, 2.911, 22.583], [-7.016, 6.449, 22.553], [-9.516, 4.954, 22.524], [-1.004, 4.426, 22.559], [-4.516, 7.935, 22.563], [1.514, 5.937, 22.55], [-1.995, 9.438, 22.579], [-8.021, 11.456, 22.519], [1.914, 8.372, 23.992], [-5.603, 3.834, 24.07], [-4.074, 10.366, 24.025], [0.413, 1.882, 23.95], [-3.114, 5.356, 24.032], [-9.12, 7.392, 24.005], [-0.59, 6.869, 24.013], [-6.62, 8.866, 24.017]]}, "structure_relaxed_in_r2scan": {"lattice_angstrom": [[4.013, 8.027, 0.0], [-12.04, 4.013, 0.0], [-5.748, 1.112, 39.094]], "species": ["Re", "Re", "Re", "Re", "Re", "Re", "Re", "Re", "B", "B", "B", "B", "B", "B", "B", "B", "Re", "Re", "Re", "Re", "Re", "Re", "Re", "Re", "Re", "Re", "Re", "Re", "Re", "Re", "Re", "Re", "Ge", "Ge", "Ge", "Ge", "Ge", "Ge", "Ge", "Ge", "Ge", "Ge", "Ge", "Ge", "Ge", "Ge", "Ge", "Ge", "Ge", "Ge", "Ge", "Ge", "Ge", "Ge", "Ge", "Ge", "Ge", "Ge", "Ge", "Ge", "Ge", "Ge", "Ge", "Ge", "Ge", "Ge", "Ge", "Ge", "Ge", "Ge", "Ge", "Ge", "Ge", "Ge", "Ge", "Ge", "Ge", "Ge", "Ge", "Ge", "Ge", "Ge", "Ge", "Ge", "Ge", "Ge", "Ge", "Ge", "Ge", "Ge", "Ge", "Ge", "Ge", "Ge", "Ge", "Ge", "Ge", "Ge", "Ge", "Ge", "Ge", "Ge", "Ge", "Ge", "Ge", "Ge", "Ge", "Ge", "Ge", "Ge", "Ge", "Ge", "Ge", "Ge", "Ge", "Ge", "Ge", "Ge", "Ge", "Ge", "Ge", "Ge", "Ge", "Ge", "Ge", "Ge", "Ge", "Ge", "Ge", "Ge", "Ge", "Ge", "Ge", "Ge", "Ge", "Ge", "Ge", "Ge", "Ge", "Ge", "Ge", "Ge", "Ge", "Ge", "Ge", "Ge", "Ge", "Ge", "Ge", "Ge", "Ge", "Ge", "Ge", "Ge", "Ge", "Re", "Re", "Re", "Re", "Re", "Re", "Re", "Re", "Re", "Re", "Re", "Re", "Re", "Re", "Re", "Re", "B", "B", "B", "B", "B", "B", "B", "B", "Re", "Re", "Re", "Re", "Re", "Re", "Re", "Re", "Re", "Re", "Re", "Re", "Re", "Re", "Re", "Re", "Re", "Re", "Re", "Re", "Re", "Re", "Re", "Re", "B", "B", "B", "B", "B", "B", "B", "B", "Re", "Re", "Re", "Re", "Re", "Re", "Re", "Re", "Re", "Re", "Re", "Re", "Re", "Re", "Re", "Re", "B", "B", "B", "B", "B", "B", "B", "B", "Re", "Re", "Re", "Re", "Re", "Re", "Re", "Re", "Re", "Re", "Re", "Re", "Re", "Re", "Re", "Re"], "cartesian_positions_angstrom": [[-4.735, 2.451, -14.402], [2.773, 6.934, -14.354], [-8.209, 5.971, -14.354], [-5.746, 7.484, -14.366], [0.275, 5.482, -14.336], [-3.237, 9.013, -14.348], [-2.228, 4.007, -14.344], [-10.762, 4.475, -14.323], [-2.816, 2.108, -13.178], [-7.384, 10.609, -13.117], [-8.911, 4.095, -13.121], [-0.399, 3.591, -13.109], [-3.879, 7.089, -13.1], [-6.333, 5.613, -13.075], [-1.38, 8.554, -13.072], [2.138, 5.076, -13.027], [-6.797, 3.324, -12.91], [-4.3, 4.716, -12.832], [0.698, 7.82, -12.849], [-7.825, 8.306, -12.862], [-10.296, 6.783, -12.833], [-1.806, 6.273, -12.767], [-5.319, 9.804, -12.791], [-0.797, 1.211, -12.754], [-4.573, 2.17, -11.86], [2.962, 6.741, -11.767], [-5.607, 7.253, -11.776], [0.389, 5.162, -11.737], [-3.087, 8.712, -11.783], [-8.099, 5.616, -11.739], [-2.057, 3.517, -11.692], [-10.544, 4.112, -11.72], [0.21, 2.697, -10.777], [-8.25, 3.07, -10.746], [-2.504, 1.076, -10.698], [-3.661, 6.0, -10.77], [-7.003, 9.57, -10.718], [-1.278, 6.286, -10.064], [-9.653, 5.996, -9.743], [-5.984, 2.136, -9.801], [-6.548, 5.994, -9.744], [1.824, 5.77, -9.712], [-2.006, 4.021, -8.92], [-9.949, 3.845, -8.605], [-6.143, 8.176, -8.653], [-1.901, 8.121, -8.466], [1.952, 7.929, -8.54], [-6.038, 4.088, -8.327], [-9.987, 7.916, -8.254], [-4.047, 8.026, -7.218], [-12.014, 3.988, -7.197], [-0.127, 3.976, -7.17], [-3.883, 4.05, -7.19], [-8.067, 3.996, -6.998], [0.042, 8.067, -6.991], [-7.958, 8.046, -6.969], [-0.018, 1.984, -5.714], [-0.009, 5.984, -5.686], [-8.016, 6.014, -5.625], [-8.034, 10.089, -5.655], [-3.99, 2.078, -5.669], [-4.017, 6.033, -5.721], [-4.012, 9.98, -5.678], [-6.02, 10.033, -4.257], [-10.033, 6.02, -4.257], [-6.02, 2.007, -4.257], [-6.02, 6.02, -4.257], [2.007, 6.02, -4.257], [-2.007, 2.007, -4.257], [-2.007, 6.02, -4.257], [-10.033, 4.013, -2.838], [-10.033, 8.027, -2.838], [-6.02, 4.013, -2.838], [-6.02, 8.027, -2.838], [2.007, 8.027, -2.838], [-2.007, 4.013, -2.838], [-2.007, 8.027, -2.838], [-4.013, 8.027, -1.419], [-8.027, 4.013, -1.419], [0.0, 8.027, -1.419], [-4.013, 4.013, -1.419], [-8.027, 8.027, -1.419], [0.0, 0.0, -1.419], [0.0, 4.013, -1.419], [-4.013, 10.033, 0.0], [-8.027, 6.02, 0.0], [-4.013, 2.007, 0.0], [-4.013, 6.02, 0.0], [-8.027, 10.033, 0.0], [0.0, 2.007, 0.0], [0.0, 6.02, 0.0], [-2.007, 6.02, 1.419], [-6.02, 2.007, 1.419], [2.007, 6.02, 1.419], [-2.007, 2.007, 1.419], [-6.02, 6.02, 1.419], [-6.02, 10.033, 1.419], [-10.033, 6.02, 1.419], [-2.007, 8.027, 2.838], [-6.02, 4.013, 2.838], [2.007, 8.027, 2.838], [-2.007, 4.013, 2.838], [-6.02, 8.027, 2.838], [-10.033, 4.013, 2.838], [-10.033, 8.027, 2.838], [0.0, 4.013, 4.257], [0.0, 8.027, 4.257], [-8.027, 8.027, 4.257], [0.0, 0.0, 4.257], [-4.013, 4.013, 4.257], [-4.013, 8.027, 4.257], [-8.027, 4.013, 4.257], [0.001, 6.038, 5.663], [-4.027, 1.992, 5.679], [-8.013, 10.022, 5.669], [-0.022, 2.014, 5.682], [-3.999, 6.026, 5.693], [-3.997, 10.027, 5.688], [-8.024, 6.026, 5.651], [-10.027, 6.015, 7.05], [2.013, 6.095, 7.065], [-6.036, 6.026, 7.082], [-6.008, 9.942, 7.091], [-1.971, 6.044, 7.117], [-2.039, 1.982, 7.111], [-6.007, 2.027, 7.136], [1.99, 4.066, 8.394], [-10.037, 3.954, 8.398], [-2.118, 4.001, 8.519], [-6.027, 4.063, 8.547], [-1.997, 8.061, 8.568], [2.132, 8.034, 8.611], [-5.968, 7.962, 8.613], [-0.02, 3.77, 9.763], [-4.07, 4.869, 9.819], [-8.1, 3.967, 9.853], [0.078, 7.974, 9.933], [-8.096, 8.041, 9.888], [-7.849, 11.99, 10.041], [-3.905, 7.768, 10.168], [-0.365, 5.812, 10.978], [-8.846, 6.014, 10.973], [0.691, 1.987, 11.409], [-7.603, 9.887, 11.438], [-4.242, 10.112, 11.494], [-2.417, 6.705, 12.03], [-0.132, 8.875, 12.218], [-4.06, 4.412, 12.249], [-6.06, 2.367, 12.709], [-5.593, 7.35, 13.021], [-2.288, 2.975, 13.047], [2.681, 6.604, 13.07], [0.353, 4.983, 13.172], [-8.054, 5.602, 13.195], [-10.665, 4.075, 13.267], [0.072, 2.532, 14.01], [-6.969, 9.433, 14.054], [-8.368, 3.025, 14.064], [-2.421, 0.738, 14.161], [-0.943, 7.341, 14.187], [-3.529, 6.029, 14.212], [-5.888, 4.55, 14.183], [-9.447, 7.941, 14.231], [-1.218, 4.817, 15.263], [-4.724, 8.396, 15.24], [-9.671, 5.374, 15.276], [-7.196, 6.905, 15.253], [3.817, 7.797, 15.276], [1.276, 6.273, 15.298], [-2.22, 9.92, 15.222], [-3.653, 3.261, 15.322], [-0.179, 9.026, 15.428], [-8.631, 9.54, 15.49], [-2.648, 7.608, 15.497], [-6.072, 10.962, 15.42], [-1.582, 2.449, 15.453], [0.853, 3.967, 15.531], [-7.606, 4.546, 15.556], [-5.15, 6.072, 15.615], [0.233, 2.128, 16.725], [-4.28, 10.71, 16.764], [-6.799, 9.218, 16.762], [-5.756, 4.132, 16.784], [1.673, 8.675, 16.758], [-9.297, 7.689, 16.767], [-0.808, 7.145, 16.788], [-3.27, 5.628, 16.788], [2.871, 6.491, 17.552], [-4.664, 1.939, 17.555], [-3.151, 8.528, 17.535], [-10.655, 3.985, 17.522], [-2.13, 3.455, 17.548], [-8.146, 5.53, 17.547], [0.35, 4.967, 17.556], [-5.657, 7.064, 17.547], [-7.731, 7.857, 19.047], [0.784, 7.336, 19.04], [-1.729, 5.815, 19.074], [-5.228, 9.37, 19.042], [-0.72, 0.814, 19.018], [-6.741, 2.815, 19.062], [-10.244, 6.341, 19.027], [-4.231, 4.306, 19.073], [-2.806, 1.589, 18.842], [-6.297, 5.117, 18.798], [-8.803, 3.634, 18.804], [-0.272, 3.085, 18.836], [-3.81, 6.613, 18.796], [2.225, 4.621, 18.819], [-1.316, 8.098, 18.835], [-7.31, 10.141, 18.829], [3.009, 6.215, 20.212], [-4.517, 1.664, 20.241], [-3.025, 8.187, 20.208], [-10.533, 3.711, 20.205], [-2.003, 3.17, 20.229], [-8.008, 5.185, 20.212], [0.502, 4.69, 20.22], [-5.505, 6.691, 20.202], [1.776, 8.556, 21.28], [-5.756, 4.048, 21.318], [-4.237, 10.584, 21.321], [0.268, 2.051, 21.272], [-3.246, 5.54, 21.31], [-9.255, 7.575, 21.293], [-0.734, 7.041, 21.303], [-6.745, 9.08, 21.304], [-8.46, 9.165, 22.691], [0.056, 8.643, 22.683], [-2.451, 7.119, 22.696], [-5.939, 10.641, 22.694], [-1.442, 2.116, 22.676], [-7.463, 4.136, 22.725], [1.066, 3.644, 22.673], [-4.97, 5.617, 22.719], [-3.526, 2.895, 22.485], [-7.038, 6.431, 22.458], [-9.536, 4.936, 22.444], [-1.02, 4.415, 22.464], [-4.537, 7.91, 22.472], [1.497, 5.925, 22.458], [-2.024, 9.41, 22.48], [-8.031, 11.45, 22.44], [1.914, 8.255, 23.96], [-5.608, 3.71, 24.002], [-4.08, 10.23, 23.981], [0.421, 1.748, 23.944], [-3.112, 5.23, 23.984], [-9.124, 7.259, 23.976], [-0.596, 6.747, 23.972], [-6.626, 8.74, 23.986]]}}], "notes_on_the_results": {"notes": ["at hole barriers under 0.02 eV the Fermi level is inside r²SCAN's own valence band, whose holes may hold the barrier up", "the search could add or remove atoms at the chemical potentials given, as if from a reservoir, and the interface energy includes what that gained; had the two crystals been their only source, with pure elements left over, the same cells would give 1.82 J/m², or less if those elements reacted in turn"]}, "run_times": ["structure search with the learned potential PET-MAD, 6 runs (127 to 251 atoms): 630 to 1,392 s each on 16 vCPUs (AMD EPYC).", "r²SCAN relaxation in our DFT code, 2 runs (228 to 251 atoms): 788 to 1,784 s each on 60 vCPUs (AMD EPYC).", "r²SCAN single point in our DFT code (228 atoms): 1,054 s on 60 vCPUs (AMD EPYC).", "r²SCAN relaxation in our DFT code, 2 runs (178 to 190 atoms): 497 to 530 s each on 16 vCPUs (AMD EPYC, Intel Xeon).", "r²SCAN single point in our DFT code, 3 runs (178 to 251 atoms): 156 to 425 s each on 60 vCPUs (AMD EPYC)."]}